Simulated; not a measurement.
{"formula": "EuS", "space_group": "Fm-3m", "property": "the electronic and static permittivities, Born charges and optical vibrations at Γ", "method": {"name": "the dielectric response, starting from the crystal as relaxed in B3LYP", "program": "our DFT code", "run_in": "B3LYP", "as_run": ["Our DFT code calculated the response to a field and the vibrations at Γ by perturbation theory in B3LYP, for the relaxed crystal, in its magnetic order."], "by_quantity": ["birefringence: B3LYP, of the electrons alone, at long wavelengths; in size", "refractive index: B3LYP, of the electrons alone, at long wavelengths"], "in_general": "Perturbation theory gives the electronic permittivity and, except in most magnets, the Born charges. Where it can't take the ground state's functional, another stands in. Harmonic vibrations give the ions' part. Against measurements, r²SCAN's electronic permittivity was typically 5% off (HSE06's 2%), at worst 31% high or 66% low, and the top frequency 3%. Across 120 crystals, r²SCAN's static permittivity was typically 4% off below 20, and 21% above. Our DFT code gives the electrons' response and force constants. A repeat uses VASP. Our own scripts take slopes where runs give only forces or Berry phases, impose symmetry and sum rules, find the modes, and apply Gonze and Lee's formulas."}, "values": {"electronic_permittivity": 5.6, "static_permittivity": 14.4, "refractive_index": 2.367, "birefringence": 0, "lowest_optical_vibration_at_Γ_in_cm⁻¹": 158, "highest_vibration_at_Γ_without_the_longitudinal_shift_in_cm⁻¹": 158, "highest_vibration_at_Γ_with_the_longitudinal_shift_in_cm⁻¹": 253}, "structure": {"cell": {"a": 6.05}, "sites": [["Eu", "4a", 0, 0, 0], ["S", "4b", 0.5, 0.5, 0.5]], "relaxed_in": "B3LYP", "starting_structure": "a measured one from the Crystallography Open Database"}, "notes_on_the_results": {"notes": ["Our DFT code calculated the response to a field and the vibrations at Γ by perturbation theory in B3LYP, for the relaxed crystal, in its magnetic order.", "Electronic permittivity ε∞, with the ions held: 5.60. Well below the gap and above the vibrations, the mean gives a refractive index of 2.367.", "Born charges in e, as means over directions: Eu +2.55, S −2.55.", "Static permittivity, with the ions free and the cell held: 14.4. The ions' part comes from the vibration at 158 cm⁻¹, whose kinetic energy is 83% S and 17% Eu.", "Optical vibrations at Γ, without the longitudinal shift, in cm⁻¹: 158* (×3). Those marked * are infrared-active. With the field that a long polar wave brings, the highest frequency in any direction is 253 cm⁻¹."]}, "run_times": {"this_calculation": ["Our DFT code, B3LYP DFPT Γ-point phonons with their ground state (2 atoms, 9×9×9 k-mesh, spin-polarised): 1.8 min on 32 vCPUs (Intel Xeon).", "Our DFT code, B3LYP single point (2 atoms, 5×5×5 k-mesh, spin-polarised): 22 s on 16 vCPUs (Intel Xeon).", "Our DFT code, B3LYP DFPT permittivity and Born charges with their ground state (2 atoms, 5×5×5 k-mesh, spin-polarised): 37 s on 16 vCPUs (Intel Xeon).", "Our DFT code, B3LYP DFPT permittivity and Born charges with their ground state (2 atoms, 8×8×8 k-mesh, spin-polarised): 45 s on 32 vCPUs (AMD EPYC).", "Together these used 96 vCPU-minutes."]}}